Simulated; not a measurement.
{"formula": "Ta4Co4Ir5", "space_group": "I4/m", "property": "magnetocrystalline anisotropy and orbital moments", "method": {"name": "r²SCAN with spin–orbit coupling, in the projected form, by second variation, summed by tetrahedra, without the spins' canting", "program": "dft", "known_error": "On 20 ferromagnetic metals in our tests, given their measured structures and orders, it had the measured easy direction for 16 and the anisotropy constant within a factor of two for 10, but another order can reverse its sign. r²SCAN has no unique form for spins that can tilt. On 60 random magnets with small cells, in the DFT code but with smearing, older PAW data and coarser k-meshes, the spin–orbit part in its multicollinear form, which we trust less, differed from the projected form's by a median of 21%, and had the other sign for 6."}, "notes": ["The anisotropy field is 2K/M, the magnetic hardness is √(K/μ₀M²), and the bound on the energy product is for a coercivity as large as that field.", "With so heavy an element, second variation can be a third off a self-consistent result.", "The anisotropy is for 0 K, and includes the dipolar energy. We haven't tested the orbital moments against measurements.", "An element's sites are numbered as they come in the structure.", "The remaining notes are on the crystal's structure and ground state.", "r²SCAN puts the magnetic metals Cr, Fe and Co too low in energy beside many of their compounds, so one that has been made can seem unstable, most of all where that element is among its competing phases.", "r²SCAN can give a metal moments that are too large, or that the real one lacks, and can choose the wrong order."], "caution": "The crystal's structure or ground state is in some doubt; see the notes after the results.", "structure": {"cell": {"a": 9.804, "c": 3.893}, "sites": [["Ta", "8h", 0.1292, 0.2411, 0], ["Co", "8h", 0.0769, 0.5957, 0], ["Ir", "2a", 0, 0, 0], ["Ir", "8h", 0.3043, 0.4442, 0]], "relaxed_in": "r²SCAN", "starting_structure": "a calculated one from the Alexandria database"}, "values": {"anisotropy_constant_MJ_per_m3": 0.4, "anisotropy_energy_meV_per_magnetic_atom": 0.12, "easy_axis": "c", "direction_is_clear_of_the_k_point_error": true, "anisotropy_field_T": 2.6, "magnetic_hardness_parameter": 1.83, "bound_on_the_energy_product_kJ_per_m3": 30, "spin_magnetisation_T": 0.39, "orbital_moments_μB": {"spins along c": {"Co": 0.071, "Ir2": 0.005}, "spins along a": {"Co": 0.076, "Ir2": 0.011}}}, "ground_state": {"method": "r²SCAN", "program": "dft", "energy_above_hull_meV_per_atom": 31, "magnetic_order": "ferromagnetic", "kind_of_order_is_decided_in_this_method": false}, "notes_on_the_results": {"notes": ["Spin–orbit coupling is added to the collinear state by second variation. In r²SCAN the spin moments within atomic spheres are Ta −0.09, Co 1.72, Ir2 0.07 μB.", "The easy axis is c. Spins at right angles to it, along a, cost 0.117 meV per magnetic atom more, so K = 0.40 MJ/m³, to within about 0.07 from the k-points and how they are summed.", "In meV per magnetic atom, the energy along a less that along c is made of +0.116 from spin–orbit coupling in second variation with smearing, −0.015 from removing the smearing and +0.017 from the dipolar fields between the atoms (without a sample's shape). Half the change in each element's spin–orbit energy is Ta −0.111, Co −0.013, Ir +0.225. That splits what two elements cause together equally between them, and would add up to the first part if second order were exact.", "Orbital moments are means over a site's atoms, projected on orthogonalised (Löwdin) atomic orbitals, in second variation, and positive where parallel to the atom's spin.", "The dipolar part is summed over the spin density of the run without spin–orbit coupling. It leaves out each atom's field on itself, taking an atom to be all the points that lie nearest to it. With touching spheres as the atoms, it would be +0.016 meV per magnetic atom, in place of +0.017.", "In its projected form, r²SCAN sees the spin density only along the direction that is being tested, so a tilt of the spins away from that direction has no exchange field. Symmetry lets the spins cant when they lie along some of these directions. The projected form leaves out the energy of that canting, which can exceed the whole anisotropy, and reverse its sign.", "The finest k-mesh has 1,536 points. The directions' energies are summed on it by tetrahedra, which have no smearing but converge more slowly with the k-mesh. The density, the spin and orbital moments and the elements' shares have a Gaussian smearing of 0.1 eV. The PAW data and the cutoff, of 627 eV, are the defaults of the DFT code.", "The remaining notes are on the crystal's structure and ground state.", "The magnetic order is undecided, since the lowest states are too close to rank with confidence."]}, "run_times": {"this_property": ["r²SCAN single point (13 atoms, 192 k-points, spin-polarised): 75 s on 4 vCPUs (Intel Xeon).", "NumPy and SciPy, dipolar sum over the spin density: 16 s on 4 vCPUs (Intel Xeon).", "r²SCAN single point with force-theorem magnetic anisotropy, continued from the converged state (13 atoms, 192 k-points, 1,536-point k-mesh for the non-self-consistent bands, spin-polarised): 13 min on 4 vCPUs (Intel Xeon).", "Together these used 58 vCPU-minutes."]}}